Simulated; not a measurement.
{"formula": "NbP2O7", "space_group": "P2_1", "property": "lattice thermal conductivity", "of": {"temperature_K": 300}, "method": {"name": "the phonons' Boltzmann equation with three-phonon, four-phonon and isotope scattering but none by spins, and wave-like tunnelling between branches, on forces from r²SCAN", "program": "The DFT code, phono3py 4.13 and FourPhonon 1.3, with our own scripts for the force constants", "known_error": "In our test of r²SCAN near 300 K on 44 crystals that are bonded in three dimensions, it lay typically 13% above single crystals' measured values and 50% above polycrystals', and one in ten was off by a factor of 2. None of those was a metal or a magnet, or held hydrogen."}, "notes": ["The crystal is taken as perfectly ordered, and any mixing of its elements on one kind of site, as in a solid solution, would usually lower the conductivity, and greatly if their masses differ widely.", "The conductivity is a mean over directions, for the perfect lattice as it is at 0 K, whether or not that survives to this temperature.", "The force constants were fitted to the forces in 142 randomly displaced supercells, with Born charges found by perturbation theory with PBEsol+U, on the crystal as relaxed in that, with a U of 3.5 eV on Nb.", "The forces are those of the ferromagnetic state that was calculated, at 0 K. Heat that the spins carry is left out, and so is their scattering of phonons. That scattering would lower the lattice's part, above all where the spins are disordered. In our test at 300 K, MnF₂, MnO and MnTe, and NiO and Fe₂O₃ with a U, came out at 0.7 to 1.4 times their measured conductivities, but Cr₂O₃ at 3.4 times.", "The strongest bonds set the cubic forces' share, which says little of a loosely held atom.", "The carriers' medians are weighted by the heat that each mode carries, and that of the free path needn't be the product of the other two. These medians follow whichever modes still carry the heat, so more scattering can raise them.", "Branches are counted from the lowest at each wavevector.", "The phonons' mesh has 315 wavevectors, and a listed mode's share of the heat is that of all its equivalent wavevectors together. The modes nearest Γ also stand for the longer waves that the mesh misses, so their shares, and those of the lowest frequencies, depend on the mesh. The four-phonon rates are sampled at random, so the lifetime and share of a mode that is scattered mostly that way can be far off.", "Tunnelling between branches is in the conductivity, and is left out of the shares of the heat and of the medians.", "An element's sites are numbered in the order in which the structure lists them.", "The heat capacity and the diffusivity too are the vibrations' alone.", "Wavevectors q are in the reciprocal axes of the conventional cell.", "The remaining notes are on the crystal's structure and ground state.", "r²SCAN can choose the wrong magnetic order, or give one to a crystal that really has none."], "caution": "The crystal's structure or ground state is in some doubt; see the notes after the results.", "values": {"conductivity_W_per_m_K": 2.4, "conductivity_by_axis_W_per_m_K": {"a": 2.7, "b": 2.1, "c": 2.6}, "principal_conductivities_W_per_m_K": [2.0, 2.1, 3.0], "isotopically_pure_conductivity_W_per_m_K": 2.4, "conductivity_in_100_nm_grains_W_per_m_K": 1.9, "conductivity_by_axis_within_one_100_nm_grain_W_per_m_K": {"a": 2.3, "b": 1.7, "c": 2.0}, "frequency_below_which_heat_is_carried_in_100_nm_grains_cm-1": {"50%": 68, "90%": 231}, "percent_of_heat_by_the_lowest_three_branches_in_100_nm_grains": 60, "lattice_thermal_diffusivity_mm2_per_s": 1.3, "isochoric_heat_capacity_MJ_per_m3_K": 1.87, "heat_carriers": {"median_free_path_nm": 14, "median_speed_km_per_s": 2.9, "median_lifetime_ps": 4.7, "percent_of_heat_capacity_that_carries_half_the_heat": 1.0}, "frequency_below_which_heat_is_carried_cm-1": {"50%": 59, "90%": 202}, "percent_of_heat_by_frequency_cm-1": {"0 to 50": 42, "50 to 100": 33, "100 to 150": 10, "150 to 200": 4, "200 to 250": 3, "250 to 300": 1, "300 to 350": 1, "over 350": 5}, "percent_of_heat_by_branch": {"1": 23, "2": 26, "3": 17, "4": 7, "5": 4, "6": 3, "7 to 60": 19}, "modes_that_carry_the_most_heat": [{"branch": 3, "at": "q = (0, 0, 1/7)", "equivalent_wavevectors": 2, "frequency_cm-1": 40, "speed_km_per_s": 5.2, "lifetime_ps": 20, "percent_of_heat": 4.2}, {"branch": 2, "at": "q = (0, 1/5, 0)", "equivalent_wavevectors": 2, "frequency_cm-1": 41, "speed_km_per_s": 4.8, "lifetime_ps": 18, "percent_of_heat": 4.0}, {"branch": 3, "at": "q = (1/9, 0, 0)", "equivalent_wavevectors": 2, "frequency_cm-1": 47, "speed_km_per_s": 6.2, "lifetime_ps": 9.6, "percent_of_heat": 3.1}, {"branch": 2, "at": "q = (0, 0, 1/7)", "equivalent_wavevectors": 2, "frequency_cm-1": 31, "speed_km_per_s": 5.0, "lifetime_ps": 16, "percent_of_heat": 3.0}, {"branch": 2, "at": "q = (1/9, 0, 0)", "equivalent_wavevectors": 2, "frequency_cm-1": 30, "speed_km_per_s": 3.8, "lifetime_ps": 17, "percent_of_heat": 2.0}, {"branch": 2, "at": "q = (1/9, 0, −1/7)", "equivalent_wavevectors": 2, "frequency_cm-1": 40, "speed_km_per_s": 4.4, "lifetime_ps": 13, "percent_of_heat": 2.0}, {"branch": 2, "at": "q = (1/9, 1/5, 0)", "equivalent_wavevectors": 4, "frequency_cm-1": 38, "speed_km_per_s": 3.6, "lifetime_ps": 8.9, "percent_of_heat": 1.7}, {"branch": 1, "at": "q = (1/9, 1/5, 0)", "equivalent_wavevectors": 4, "frequency_cm-1": 32, "speed_km_per_s": 3.5, "lifetime_ps": 9.5, "percent_of_heat": 1.7}], "heat_capacity_weighted_anharmonic_linewidth_percent_of_frequency": 2.2, "cubic_forces_at_classical_thermal_displacements_percent_of_harmonic": 13, "four_phonon_percent_of_heat_carrying_phonons_scattering": 23, "tunnelling_percent_of_conductivity": 14}, "structure": {"cell": {"a": 5.024, "b": 8.352, "c": 7.019, "beta": 106.59}, "sites": [["Nb", "2a", 0.2066, 0, 0.2244], ["P", "2a", 0.2398, 0.7291, 0.6016], ["P", "2a", 0.3948, 0.3168, 0.014], ["O", "2a", 0.0034, 0.1695, 0.3268], ["O", "2a", 0.1682, 0.4415, 0.9747], ["O", "2a", 0.1368, 0.8268, 0.415], ["O", "2a", 0.2848, 0.1478, 0.011], ["O", "2a", 0.4115, 0.8525, 0.7662], ["O", "2a", 0.4204, 0.8346, 0.1242], ["O", "2a", 0.4284, 0.5913, 0.5847]], "relaxed_in": "r²SCAN", "starting_structure": "a guess, made by putting other elements into another crystal's structure, and relaxing or resizing it with learned potentials"}, "ground_state": {"method": "r²SCAN", "program": "dft", "energy_above_hull_meV_per_atom": 16, "magnetic_order": "ferromagnetic", "kind_of_order_is_decided_in_this_method": false}, "notes_on_the_results": {"notes": ["The direction of the lowest principal value lies 33° from the normal to a and b.", "The conductivity would be 31% higher without four-phonon scattering, and 1% lower in the relaxation-time approximation.", "Our own correction for the longest sound waves, which phono3py's mesh samples poorly, gives 13% of the conductivity.", "The grains' walls are taken to scatter every phonon. The conductivity in grains includes 0.32 W/(m K) of tunnelling, which was calculated again with the walls' scattering added to the modes' widths. The values by axis within one grain include tunnelling.", "Tunnelling isn't calculated again for the mean values without four-phonon scattering and with one isotope of each element, but is held at 0.33 W/(m K).", "By the fitted force constants, the lowest optical mode at Γ is 54 cm⁻¹, with 61% of its kinetic energy on O (14% on O3 and 12% on O6), 29% on P (15% on P2 and 14% on P1) and 10% on Nb; and the lowest mode of the waves that double the cell, at q = (0, 0, 1/2), is 51 cm⁻¹, moving the atoms mostly along a, with 47% of its kinetic energy on O (13% on O1 and 11% on O7), 31% on Nb and 22% on P (13% on P1). A mode can be low because its atoms are heavy, so these shares needn't show which atom is held most loosely.", "A separate calculation of its harmonic spectrum, by frozen waves, found no imaginary mode at its own wavevectors.", "The remaining notes are on the crystal's structure and ground state.", "The magnetic order is undecided, since the lowest states are too close to rank with confidence.", "The gap depends on the order: in r²SCAN and on the same k-points, another state, with opposed spins and no net moment, has a gap that is 0.11 eV wider.", "Without a U, the gap in r²SCAN of a compound with moments on an open d shell can be several times too narrow."]}, "run_times": {"this_property": ["Drawing of randomly displaced supercells: 3 s on 4 vCPUs (Intel Xeon).", "r²SCAN single point, 146 runs (spin-polarised): from 17 s (60 atoms, 2×2×2 k-mesh) to 2.2 min (100 atoms, 2×2×2 k-mesh) on 16 vCPUs, summing to 1.8 h.", "PBEsol+U single point, 4 runs (20 atoms, spin-polarised): from 11 s (20 k-points, light settings) to 25 s (36 k-points) on 4 vCPUs (AMD EPYC), summing to 72 s.", "PBEsol+U single point (20 atoms, 144 k-points, spin-polarised): 26 s on 16 vCPUs (AMD EPYC).", "PBEsol+U search for the lowest filling of the orbitals, 2 runs (20 atoms, 12 k-points, spin-polarised, light settings): 15 to 44 s each on 4 vCPUs (AMD EPYC).", "PBEsol+U relaxation (20 atoms, 36 k-points, spin-polarised, 7 steps): 23 s on 16 vCPUs (AMD EPYC).", "PBEsol+U single point with band energies, 2 runs (20 atoms, 144 k-points, spin-polarised): 20 s (bands at 5 k-points) and 50 s (bands at 88 k-points) on 16 vCPUs (AMD EPYC).", "PBEsol+U DFPT permittivity and Born charges with their ground state (20 atoms, 48 k-points, further k-points of its own for the field's response, spin-polarised): 50 s on 16 vCPUs (AMD EPYC).", "phono3py and FourPhonon, phonon Boltzmann transport with three-phonon scattering and randomly sampled four-phonon processes, after a fit of force constants to given forces (20 atoms, 315 three-phonon q-points): 12 min on 16 vCPUs (Intel Xeon).", "Together these used 34 vCPU-hours."]}}